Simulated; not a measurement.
{"formula": "K2GeF6", "space_group": "P-3m1", "property": "point defect", "of": {"defect": "Sb on Ge's site"}, "method": {"name": "HSE06 supercell at one k-point, with the atoms held where r²SCAN left them after a search in PBEsol, and corrected for its size", "program": "VASP 6.6.1, with our DFT code for the band gap and the permittivities, and pydefect 0.10.1 for the correction"}, "notes": ["Charges from +1 to −1 were calculated, in a supercell of 54 atoms whose images lie 9.7 Å apart. There, at one mean-value k-point, away from Γ, VASP relaxed ten defect structures with PBEsol, and then, with r²SCAN, the best at each charge that the defect held. A relaxation stops, often at its first step in the second functional, once it is predicted to gain under 4 meV more in the first or 8 meV in the second, and that gain is counted. One that runs out of steps may have up to 50 meV left. The size correction (after Kumagai and Oba) uses a static permittivity of 5.7 to 7.5 by axis.", "Only the nearest neighbours are listed, so longer bonds may be left out.", "The remaining notes are on the crystal's structure and ground state.", "The gap of a halide in r²SCAN is typically 25 to 35% too narrow, by our tests."], "caution": "Some of these results are doubtful; see the notes after them.", "values": {"host_band_gap_eV": 8.74, "stable_charges": [1, 0, -1], "transition_levels": [{"charges": "+1/0", "above_valence_band_eV": 5.7, "below_conduction_band_eV": 3.04}, {"charges": "0/-1", "above_valence_band_eV": 6.04, "below_conduction_band_eV": 2.7}]}, "structure": {"cell": {"a": 5.61, "c": 4.614}, "sites": [["K", "2d", "1/3", "2/3", 0.2991], ["Ge", "1a", 0, 0, 0], ["F", "6i", 0.1539, 0.8461, 0.7805]], "relaxed_in": "r²SCAN", "starting_structure": "a measured one from the Crystallography Open Database"}, "ground_state": {"method": "r²SCAN", "program": "our DFT code", "energy_above_hull_meV_per_atom": 0, "magnetic_order": "none"}, "notes_on_the_results": {"notes": ["VASP then ran HSE06 on three of the defect's structures and on the perfect cell, with the atoms held. Those are the states that were stable in r²SCAN or might become so, and the hybrid hasn't tested any other charge. The valence-band top is the perfect cell's highest level, moved by r²SCAN's step from its k-point to the true top, and the gap of 8.7 eV is HSE06's by our DFT code.", "As the Fermi level rises through the gap, the defect's charge goes from +1 to 0, then −1. (+1/0) lies 5.70 eV above the valence-band top and 3.04 eV below the conduction-band bottom. (0/−1) lies 6.04 eV above the valence-band top and 2.70 eV below the conduction-band bottom.", "Counting from the valence-band top, the study from r²SCAN's energies, in the same gap, has (+1/0) at 5.61 eV; (0/−1) at 6.05 eV.", "At a charge of +1, it has 6 F at 1.89 Å, where Ge had 6 F at 1.81 Å. At a charge of 0, with one unpaired electron and 35% of the atoms' spin on one Sb, it has 6 F at 2.02 Å, where Ge had 6 F at 1.81 Å. At a charge of −1, it has 6 F at 2.17 Å, where Ge had 6 F at 1.81 Å.", "HSE06 often makes so wide a gap too narrow, by a few tenths of an eV or, in the widest, by over 2 eV, so levels may lie further from one edge or both than is given, and one just inside the true gap may be missed."], "on_the_method": {"known_error": "Twenty donors' levels were 0.13 eV from measured ones on average, but the eight deeper than 0.1 eV were 0.3 off and the worst 1.2."}}, "run_times": {"this_property": ["Our DFT code, r²SCAN single point (9 atoms, 80 k-points): 5 s on 4 vCPUs (AMD EPYC).", "Our DFT code, HSE06 single point with band energies (9 atoms, 48 k-points, bands at 2 k-points): 18 s on 16 vCPUs (AMD EPYC).", "Our DFT code, r²SCAN single point with band energies (9 atoms, 175 k-points, bands at 4 k-points): 7 s on 4 vCPUs (AMD EPYC).", "Our DFT code, r²SCAN DFPT Γ-point phonons, permittivity and Born charges with their ground state (9 atoms, 80 k-points, further k-points of its own for the field's response): 13 s on 16 vCPUs (AMD EPYC).", "pydefect, finite-size charge corrections, 11 runs: 2 to 3 s each on 4 vCPUs, summing to 24 s.", "Its runs, timed or not, include those on the perfect crystal, and the semilocal search for the defect's structures."]}}